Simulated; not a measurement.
{"formula": "Mg2Ag5Ga4", "space_group": "P-1", "property": "relaxed structure and formation energy", "method": {"name": "r²SCAN", "program": "dft", "known_error": "On alloys and other crystals with few anions or none in our tests, it missed measured formation enthalpies by 0.05 eV per atom and volumes by 1.5% on average. Its competing phases and elements may have used any of our builds. Put on one zero, their energies agreed within 0.13 meV per atom in nine of ten, but about one magnetic run in fifty ended in another state."}, "notes": ["A learned potential took the relaxation's first steps, and DFT finished it. No distortion of lower symmetry was looked for, except any that an order of spins or orbitals brings, so the crystal may be unstable against one.", "The hull is built from a list of measured and predicted phases of these elements, in the same method. Most of those were relaxed by a learned potential and then loosely by DFT, which in a few left the potential's cell as it was.", "In our tests the cohesive energies of 22 transition metals missed by 0.4 eV per atom on average, and a compound carries its elements' errors in proportion.", "The states at the Fermi level are averaged over about 0.1 eV.", "A label such as Ag1 counts that element's sites, in the structure's order.", "The formation energy is relative to hcp Mg, fcc Ag and α-Ga.", "Our list of phases has no other structure of this formula, so none was compared."], "structure": {"cell": {"a": 5.201, "b": 6.355, "c": 6.693, "alpha": 87.89, "beta": 71.1, "gamma": 69.63}, "sites": [["Mg", "2i", 0.4683, 0.8087, 0.2068], ["Ag", "1a", 0, 0, 0], ["Ag", "2i", 0.1733, 0.0878, 0.5823], ["Ag", "2i", 0.1891, 0.5904, 0.6066], ["Ga", "2i", 0.1514, 0.5792, 0.0728], ["Ga", "2i", 0.4578, 0.2707, 0.255]], "relaxed_in": "r²SCAN", "before_relaxation": {"source": "a calculated one from the Alexandria database", "space_group": "P-1", "cell": {"a": 5.206, "b": 6.332, "c": 7.024, "alpha": 87.01, "beta": 69.61, "gamma": 69.69}, "sites": [["Mg", "2i", 0.465, 0.8114, 0.2112], ["Ag", "1a", 0, 0, 0], ["Ag", "2i", 0.1716, 0.0832, 0.5872], ["Ag", "2i", 0.1827, 0.5924, 0.6045], ["Ga", "2i", 0.1547, 0.5751, 0.0712], ["Ga", "2i", 0.4551, 0.2787, 0.2625]]}}, "values": {"formation_energy_eV_per_atom": -0.054, "energy_above_hull_meV_per_atom": 40, "cohesive_energy_eV_per_atom": 2.7, "band_gap_eV": 0.0, "states_at_fermi_level_per_eV_per_atom": 0.25, "unenhanced_sommerfeld_coefficient_mJ_per_K2_per_mol_of_atoms": 0.59, "density_g_per_cm3": 7.36, "volume_Å3_per_atom": 17.77, "magnetic_order": "none", "dimensions_of_bonding": 3, "is_polar": false, "nearest_neighbours_Å": {"Ga–Ga": 2.57, "Ag–Ga": 2.59, "Mg–Ag": 2.78}, "neighbours": {"Mg": "7 Ag at 2.78 to 3.28 Å and 5 Ga at 2.84 to 3.16 Å", "Ag1": "4 Ga (2 at 2.59 and 2 at 2.75 Å), 4 Ag (2 at 2.75 and 2 at 3.42 Å) and 4 Mg (2 at 3.05 and 2 at 3.28 Å) [distorted icosahedron]", "Ag2": "3 Ga (1 at 2.69, 1 at 2.83 and 1 at 2.86 Å), 6 Ag at 2.75 to 3.23 Å and 3 Mg (1 at 2.78, 1 at 2.92 and 1 at 3.01 Å) [distorted cuboctahedron]", "Ag3": "5 Ga at 2.70 to 3.06 Å, 6 Ag at 2.83 to 3.42 Å and 2 Mg at 3.04 and 3.13 Å", "Ga1": "3 Ga (1 at 2.57, 1 at 2.60 and 1 at 2.86 Å), 4 Ag at 2.59 to 3.06 Å and 3 Mg (1 at 2.84, 1 at 2.89 and 1 at 3.16 Å)", "Ga2": "2 Ga at 2.60 and 2.86 Å, 6 Ag at 2.69 to 2.99 Å and 2 Mg at 2.94 and 3.03 Å"}, "shortest_distances_of_other_pairs_Å": {"Mg–Mg": 3.63}, "lowest_mixture_of_other_formulas": [{"formula": "Mg2Ga5", "space_group": "I4/mmm", "share_of_atoms": 0.366, "formation_energy_eV_per_atom": -0.137, "structure_is_from": "the Materials Project"}, {"formula": "Mg2Ag6Ga", "space_group": "P4_2/mnm", "share_of_atoms": 0.348, "formation_energy_eV_per_atom": -0.114, "structure_is_from": "Alexandria"}, {"formula": "Ag7Ga2", "space_group": "P-62m", "share_of_atoms": 0.286, "formation_energy_eV_per_atom": -0.014, "structure_is_by_analogy": true}], "energy_above_that_mixture_meV_per_atom": 40}, "notes_on_the_results": {"notes": ["No lower state came from starting with parallel spins."]}, "run_times": {"relaxation_and_ground_state": ["The learned potential PET-MAD, first guess at the structure, which DFT may not use (11 atoms): 13 s on 4 vCPUs (AMD EPYC).", "r²SCAN single point (11 atoms, 60 k-points, spin-polarised): 31 s on 4 vCPUs (AMD EPYC).", "r²SCAN single point, 4 runs (11 atoms): from 8 s (210 k-points, light settings) to 22 s (540 k-points) on 16 vCPUs (AMD EPYC), summing to 59 s.", "r²SCAN relaxation, 2 runs (11 atoms): 26 s (224 k-points, 8 steps) and 45 s (540 k-points, 6 steps) on 16 vCPUs (AMD EPYC).", "r²SCAN single point with band energies (11 atoms, 240 k-points, bands at 634 k-points): 32 s on 16 vCPUs (AMD EPYC).", "Together these used 46 vCPU-minutes."]}}